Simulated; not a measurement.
{"formula": "NaTiCl2F2", "space_group": "C2/c", "property": "Bader charges", "method": {"name": "r²SCAN+U (U = 1.4 eV on Ti), with Bader's analysis of the density", "program": "our DFT code", "known_error": "In our tests on over 100 crystals, our DFT code's and VASP's mean charges of an element differed by 0.01 e in the median, and by about 0.3 e at most, in perchlorates, where our DFT code's match a calculation with all the electrons."}, "notes": ["A Bader charge is not an oxidation state: in a salt it's usually smaller, and in an alloy it also counts how the atoms share the space.", "Our own script averages the atoms' charges, and gives any maximum of the density on a bond between two like atoms of a non-metal or metalloid to those atoms.", "The remaining notes are on the crystal's structure and ground state.", "In our tests on five chlorides and bromides, the gap in r²SCAN with a U was up to 1.5 eV too narrow. We have tested no fluoride, whose gap may be several eV too narrow.", "r²SCAN+U can choose the wrong magnetic order, or give one to a crystal that really has none.", "A U can give moments to a compound with one d electron that really has none, as it does the metal SrVO₃, and VO₂, whose ions really pair."], "caution": "The crystal's structure or ground state is in some doubt; see the notes after the results.", "values": {"mean_charges_e": {"Na": 0.91, "Ti": 2.06, "Cl": -0.72, "F": -0.77}, "mean_basin_volumes_Å3": {"Na": 8.9, "Ti": 9.2, "Cl": 30.8, "F": 16.6}}, "structure": {"cell": {"a": 11.839, "b": 5.925, "c": 6.746, "beta": 91.6}, "sites": [["Na", "4e", 0, 0.0893, 0.25], ["Ti", "4c", 0.25, 0.25, 0], ["Cl", "8f", 0.1715, 0.4248, 0.3039], ["F", "8f", 0.11, 0.1026, 0.9711]], "relaxed_in": "r²SCAN+U (U = 1.4 eV on Ti)", "starting_structure": "a calculated one, made by putting other elements into a structure from the Materials Project or the Crystallography Open Database and relaxing it with the learned potential PET-OMat"}, "ground_state": {"method": "r²SCAN+U", "program": "our DFT code", "energy_above_hull_meV_per_atom": 39, "magnetic_order": "antiferromagnetic", "kind_of_order_is_decided_in_this_method": false}, "notes_on_the_results": {"notes": ["The basins leave out 5% of the cell, where the density is under 0.001 electrons per bohr³.", "The remaining notes are on the crystal's structure and ground state.", "Started from a learned potential's guess instead, DFT relaxes the crystal into another form, with space group C2/c and 17.89 Å³ per atom, which is 13 meV per atom lower, and which the energy above the hull doesn't count.", "The magnetic order is undecided, since the lowest states are too close to rank with confidence.", "The gap depends on the order: in r²SCAN+U and on the same k-points, another state, with a net moment of 1.0 μB per formula unit, has a gap that is 0.19 eV narrower."]}, "run_times": {"this_property": ["Our DFT code, r²SCAN+U single point with Bader charges (12 atoms, 192 k-points, spin-polarised): 58 s on 16 vCPUs (Intel Xeon)."]}}